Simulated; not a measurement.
{"formula": "ZrO2", "space_group": "Pca2_1", "property": "a dopant's or impurity's charge states, levels and formation energy", "of": {"defect": "La on Zr's site"}, "series": ["Guests on Zr's site in ZrO2 (Pca2_1)", "La on Zr's site in different crystals"], "results": {"r²SCAN": {"method": {"name": "r²SCAN supercell at one k-point, searched from several starting structures in PBEsol, corrected for its size, and set against HSE06's band edges, with the energies of the states that are stable or nearly so from a larger supercell of 192 atoms", "program": "VASP 6.6.1 for the supercells and the alignment of the band edges, and our DFT code for the host's permittivities, gap in HSE06 and competing phases, with our own scripts for the search, the relaxations and the size correction", "known_error": "As it's run here, 23 levels of single acceptors were 0.20 eV from measured ones on average, or 48% of their mean depth, and mostly too deep. It gave no value for 1 more, which may be the harder ones. The tests of the method as it's run here weren't blind: the calculation, and our rules for which values count, were refined after results on those cases had been seen, though nothing was fitted to them. With earlier builds and no larger supercell, a blind test missed our pass mark on 15 acceptors, whose depths were 0.20 eV from measured ones on average (75% of the mean depth), and mostly too large. Localised holes have come out as much as 0.8 eV too deep, which for Zn in Ga₂O₃ was 108% of the measured depth. Formation energies were checked only for 8 interstitial 3d metals in Si, and were 0.43 eV (16%) from measured ones on average, and mostly too low.", "formation_energies": "They are VASP's, all raised by 0.04 eV, which is our DFT code's difference from it on single points at a charge of −1, each with its own elements. That is because VASP's PAW files here are lighter."}, "values": {"host_band_gap_in_HSE06_eV": 5.5, "stable_charges": [1, 0, -1], "transition_levels": [{"charges": "+1/0", "rests_on": "the carrier's orbital in the distorted cell without it, which avoids self-interaction", "above_valence_band_eV": 0.86, "below_conduction_band_eV": 4.64}, {"charges": "0/-1", "rests_on": "the carrier's orbital in the distorted cell without it, which avoids self-interaction", "above_valence_band_eV": 0.88, "below_conduction_band_eV": 4.62, "kind": "hole localised at the defect"}], "formation_energy_with_fermi_level_at_valence_band_top_eV": {"+1": 1.81, "0": 2.67, "-1": 3.55}, "formation_energy_with_fermi_level_in_mid_gap_eV": 0.8, "growth_for_these_energies": {"favours_the_defect": "most", "chemical_potentials_from_elements_at_0_K_eV": {"La": -8.05, "Zr": -8.99}, "in_equilibrium_with": ["O₂ gas at 1000 K and 1 bar", "solid La₂Zr₂O₇ from the Materials Project"]}, "unpaired_electrons": {"+1": 0, "0": 1, "-1": 0}, "capture_of_a_carrier": {"charge_before": 0, "captures": "electron", "zero_phonon_line_eV": 4.62, "relaxation_energy_eV": 1.24, "mean_phonon_energy_meV": 69, "huang_rhys_factor": 17.9, "emission_peak_if_radiative_eV": 3.38, "emission_width_at_300_K_eV": 0.74}, "further_charges_may_be_stable": true}, "bader_charges": {"method": "Bader's partition of r²SCAN's density in our DFT code, on VASP's structures and spins, in units of e. They are usually much smaller than formal charges.", "by_the_cell's_charge": {"+1": {"guest": 2.17, "atom_that_it_replaces": 2.69, "nearest_neighbours": [{"element": "O", "count": 7, "mean_charge": -1.25, "in_the_perfect_crystal": -1.35}]}, "−1": {"guest": 2.14, "atom_that_it_replaces": 2.69, "nearest_neighbours": [{"element": "O", "count": 7, "mean_charge": -1.34, "in_the_perfect_crystal": -1.35}]}}}, "second_code": {"method": "Our DFT code repeated the stable states in r²SCAN as single points on VASP's structures and spins, with its own PAW files and its own energies of the elements. It then searched each for a lower electronic state, with the spin free and the atoms held. The structures, the band edges, any change in a larger supercell and any hydrogen-like estimate are taken from the first calculation, so those aren't checked. For a localised carrier only the closed shell at its structure was repeated, since its energy is taken from that.", "levels_above_valence_band": {"(+1/0)": {"VASP_eV": 0.86, "dft_eV": 0.92, "difference_as_percent_of_the_gap": 1.1}, "(0/−1)": {"VASP_eV": 0.88, "dft_eV": 0.87, "difference_as_percent_of_the_gap": -0.1}}, "formation_energy_from_the_elements_in_mid_gap": {"VASP_eV": 1.7, "dft_eV": 1.74, "difference_as_percent": 2.4}, "search_by_charge": {"+1": "It found no state more than 0.05 eV lower.", "−1": "It found no state more than 0.05 eV lower."}}}, "HSE06": {"method": {"name": "HSE06 supercell at one k-point, with the atoms relaxed from where r²SCAN left them after a search in PBEsol, and corrected for its size, with r²SCAN's changes of energy in a larger supercell of 192 atoms", "program": "Our DFT code, after the semilocal runs in VASP 6.6.1, with our own scripts for the search, the relaxations and the size correction", "known_error": "As it's run here, 22 levels of single acceptors were 0.12 eV from measured ones on average, or 29% of their mean depth. It gave no value for 2 more, which may be the harder ones. The tests of the method as it's run here weren't blind: the calculation, and our rules for which values count, were refined after results on those cases had been seen, though nothing was fitted to them. It usually binds a localised hole less deeply than the study in r²SCAN does."}, "values": {"host_band_gap_eV": 5.53, "stable_charges": [1, -1], "transition_levels": [{"charges": "+1/-1", "above_valence_band_eV": 0.98, "below_conduction_band_eV": 4.55}], "further_charges_may_be_stable": true}, "second_code": {"method": "For a random sample, VASP repeated this study in HSE06 with its own PAW files, from the same structures of r²SCAN's, which it relaxed. It shares the host's gap, the step from the supercell's k-point to the valence-band top, the permittivity and r²SCAN's changes in a larger supercell. It tried only the spins that r²SCAN had, and made no search for a lower state.", "levels_above_valence_band": {"(+1/−1)": {"dft_eV": 0.98, "VASP_eV": 0.95, "difference_as_percent_of_the_gap": -0.5}}, "formation_energy_from_the_elements_in_mid_gap": {"dft_eV": 1.65, "VASP_eV": 1.63, "difference_as_percent": -0.7}}}, "DD-RSH-CAM": {"method": {"name": "DD-RSH-CAM supercell at one k-point, with the atoms relaxed from where r²SCAN left them after a search in PBEsol, and corrected for its size, with r²SCAN's changes of energy in a larger supercell of 192 atoms", "program": "Our DFT code, after the semilocal runs in VASP 6.6.1, with our own scripts for the search, the relaxations and the size correction", "known_error": "As it's run here, 20 levels of single acceptors were 0.53 eV from measured ones on average, or 122% of their mean depth, and mostly too deep. We count that as a miss. It gave no value for 4 more, which may be the harder ones. The tests of the method as it's run here weren't blind: the calculation, and our rules for which values count, were refined after results on those cases had been seen, though nothing was fitted to them. Localised holes have come out over 1 eV too deep, which for Li in MgO is over 150% of the measured depth."}, "values": {"host_band_gap_eV": 6.48, "stable_charges": [1, -1], "transition_levels": [{"charges": "+1/-1", "above_valence_band_eV": 1.64, "below_conduction_band_eV": 4.84}], "further_charges_may_be_stable": true}, "second_code": {"method": "For a random sample, VASP repeated this study in DD-RSH-CAM with its own PAW files, from the same structures of r²SCAN's, which it relaxed. It shares the host's gap, the step from the supercell's k-point to the valence-band top, the permittivity and r²SCAN's changes in a larger supercell. It tried only the spins that r²SCAN had, and made no search for a lower state.", "levels_above_valence_band": {"(+1/−1)": {"dft_eV": 1.64, "VASP_eV": 1.59, "difference_as_percent_of_the_gap": -0.7}}}}}, "formation_energy_from_the_elements_in_mid_gap": {"about": "The guest comes from its element at 0 K, and any atom that it replaces returns to its own, so no compound limits their chemical potentials. The Fermi level is in the middle of HSE06's gap, and each method has its own lowest charge there. The elements have r²SCAN's structures and magnetic orders in each method, but for weak moments and moves worth under 0.05 eV, and any change that r²SCAN found in a larger supercell is added in each. Unless it's noted otherwise, the r²SCAN and rev-vdW-DF2 values are VASP's, shifted by our DFT code's difference from it on single points in r²SCAN. The HSE06 value comes from the same code and supercells as its levels, with no dispersion forces. The rev-vdW-DF2 value comes from single points in VASP on r²SCAN's structures and spins, at each charge within 0.5 eV of the lowest in r²SCAN. HSE06's and rev-vdW-DF2's formation energies haven't been checked against measurements. HSE06's value rests on elemental La and Zr, and a hybrid is poorly suited to a metal with partly filled d bands.", "r²SCAN": {"program": "VASP, shifted towards our DFT code", "charge": -1, "energy_eV": 1.74}, "HSE06": {"program": "our DFT code", "charge": -1, "energy_eV": 1.65, "by_charge_with_fermi_level_at_valence_band_top_eV": {"+1": 2.45, "−1": 4.41}}, "rev-vdW-DF2": {"program": "VASP, shifted towards our DFT code", "charge": -1, "energy_eV": 1.5}, "agreement": {"on_the_sign": "they agree", "spread_eV": 0.24, "spread_as_percent_of_the_mean_size": 15}}, "explaining_quantities": {"about": "These are for the first supercell, and the charges that came out stable, except those whose energy is only an estimate. Each functional relaxes from the last one's structure, and stops once it's predicted to gain under 8 meV more (16 in r²SCAN, after its first step), so distances may be a few hundredths of an Å off its own minimum, or still the last one's. One k-point can split bonds that should be equal, by as much as 6% for a soft centre in a narrow gap, and so a splitting of that size doesn't show a real distortion. A guest's move off its site may be false too. Orbitals are Kohn–Sham ones at the supercell's one k-point, which misses the band edges, and count from that functional's own valence-band top with no correction for the cell's charge, so they aren't transition levels. The nearest atoms needn't all be bonded.", "host_band_edges_on_r²SCAN's_structure_with_the_mean_potentials_aligned": {"r²SCAN": {"valence_band_top_eV": 0.0, "conduction_band_bottom_eV": 4.39}, "HSE06": {"valence_band_top_eV": -0.73, "conduction_band_bottom_eV": 4.77}}, "host_static_permittivity_in_r²SCAN_principal_values": [21.9, 27.6, 28.1], "r²SCAN": {"moments_and_shares": "within VASP's atomic spheres", "nearest_atoms_of_the_replaced_atom_Å": {"O": [2.04, 2.13, 2.14, 2.16, 2.16, 2.26, 2.26]}, "by_charge": {"+1": {"nearest_atoms_Å": {"O": [2.34, 2.37, 2.43, 2.46, 2.47, 2.55, 2.83]}, "guest_off_its_site_Å": 0.24, "largest_move_of_a_host_atom_Å": 0.77, "the_cell's_moment_μB": 0, "highest_filled_orbital": {"eV": -0.1, "percent_on_the_guest": 0}, "lowest_empty_orbital": {"eV": 3.24, "percent_on_the_guest": 8}}, "0": {"nearest_atoms_Å": {"O": [2.3, 2.3, 2.36, 2.38, 2.43, 2.43, 2.44]}, "guest_off_its_site_Å": 0.16, "largest_move_of_a_host_atom_Å": 0.45, "percent_of_the_trapped_carrier_on_the_guest": 8}, "-1": {"no_atom_moved_in_this_functional": true, "nearest_atoms_Å": {"O": [2.22, 2.3, 2.39, 2.39, 2.42, 2.44, 2.46]}, "guest_off_its_site_Å": 0.13, "largest_move_of_a_host_atom_Å": 0.3, "the_cell's_moment_μB": 0, "highest_filled_orbital": {"eV": -0.02, "percent_on_the_guest": 3}, "lowest_empty_orbital": {"eV": 4.45, "percent_on_the_guest": 1}}}}, "HSE06": {"moments_and_shares": "Hirshfeld's and Voronoi's, in our DFT code", "nearest_atoms_of_the_replaced_atom_Å": {"O": [2.04, 2.13, 2.13, 2.15, 2.16, 2.26, 2.29]}, "by_charge": {"+1": {"nearest_atoms_Å": {"O": [2.35, 2.36, 2.44, 2.44, 2.45, 2.59, 2.82]}, "guest_off_its_site_Å": 0.22, "largest_move_of_a_host_atom_Å": 0.79, "the_cell's_moment_μB": 0, "highest_filled_orbital": {"eV": -0.1, "percent_on_the_guest": 0}, "lowest_empty_orbital": {"eV": 5.11, "percent_on_the_guest": 5}}, "-1": {"nearest_atoms_Å": {"O": [2.24, 2.39, 2.4, 2.42, 2.45, 2.46]}, "guest_off_its_site_Å": 0.13, "largest_move_of_a_host_atom_Å": 0.3, "the_cell's_moment_μB": 0, "highest_filled_orbital": {"eV": -0.05, "percent_on_the_guest": 1}, "lowest_empty_orbital": {"eV": 5.58, "percent_on_the_guest": 1}}}}, "DD-RSH-CAM": {"moments_and_shares": "Hirshfeld's and Voronoi's, in our DFT code", "nearest_atoms_of_the_replaced_atom_Å": {"O": [2.04, 2.12, 2.12, 2.13, 2.17, 2.26, 2.32]}, "by_charge": {"+1": {"nearest_atoms_Å": {"O": [2.34, 2.36, 2.44, 2.44, 2.46, 2.61, 2.78]}, "guest_off_its_site_Å": 0.21, "largest_move_of_a_host_atom_Å": 0.81, "the_cell's_moment_μB": 0, "highest_filled_orbital": {"eV": -0.09, "percent_on_the_guest": 0}, "lowest_empty_orbital": {"eV": 6.34, "percent_on_the_guest": 4}}, "-1": {"nearest_atoms_Å": {"O": [2.23, 2.32, 2.37, 2.41, 2.42, 2.46, 2.47]}, "guest_off_its_site_Å": 0.13, "largest_move_of_a_host_atom_Å": 0.3, "the_cell's_moment_μB": 0, "highest_filled_orbital": {"eV": -0.04, "percent_on_the_guest": 1}, "lowest_empty_orbital": {"eV": 6.54, "percent_on_the_guest": 0}}}}}, "structure": {"host": {"relaxed_in": "r²SCAN", "relaxed_by": "our DFT code", "cell": {"a": 5.286, "b": 5.072, "c": 5.097}, "sites": [["Zr", "4a", 0.0306, 0.2335, 0], ["O", "4a", 0.1342, 0.4323, 0.3583], ["O", "4a", 0.2294, 0.9637, 0.7512]], "starting_structure": "a calculated one from the Materials Project"}, "defect_in_r²SCAN": {"supercell_vectors_Å": [[10.572, 0.0, 0.0], [5.286, -10.144, 0.0], [5.286, 0.0, -10.195]], "the_16_nearest_atoms_from_the_guest_by_charge_Å": {"+1": [["O", -1.36, -1.31, 1.33], ["O", 1.98, 0.92, -0.85], ["O", 0.81, 0.91, 2.03], ["O", -1.55, -1.28, -1.37], ["O", 1.41, -1.54, 1.29], ["O", 1.26, -1.64, -1.34], ["O", -0.98, 2.22, -0.78], ["O", -1.78, 1.35, 1.74], ["O", 0.69, 0.78, -3.28], ["O", -3.31, 0.72, -0.8], ["Zr", 2.47, -0.2, 2.56], ["Zr", 2.48, -0.23, -2.57], ["Zr", -0.2, -2.54, -2.55], ["Zr", -0.19, -2.56, 2.54], ["Zr", -2.54, -2.58, -0.01], ["Zr", -0.18, 2.57, 2.58]], "0": [["O", -0.77, 2.02, -0.76], ["O", -1.4, -1.23, 1.34], ["O", 1.99, 0.97, -0.83], ["O", 0.71, 0.93, 2.08], ["O", -1.59, -1.22, -1.37], ["O", 1.38, -1.52, 1.31], ["O", 1.25, -1.59, -1.36], ["O", -1.93, 1.51, 1.72], ["O", 0.63, 0.88, -3.26], ["O", -3.32, 0.86, -0.73], ["Zr", 2.43, -0.12, 2.56], ["Zr", 2.44, -0.13, -2.58], ["Zr", -0.23, -2.5, 2.54], ["Zr", -0.23, -2.47, -2.57], ["Zr", -2.58, -2.51, -0.02], ["O", -0.76, -3.48, -0.74]], "-1": [["O", -0.83, 1.87, -0.86], ["O", -1.41, -1.21, 1.35], ["O", 1.98, 1.01, -0.87], ["O", 0.72, 0.96, 2.07], ["O", 1.25, -1.55, -1.38], ["O", -1.61, -1.2, -1.38], ["O", 1.41, -1.51, 1.33], ["O", -1.93, 1.54, 1.69], ["O", 0.63, 0.94, -3.32], ["Zr", 2.44, -0.09, 2.55], ["Zr", -0.23, -2.47, 2.54], ["Zr", 2.42, -0.09, -2.6], ["Zr", -0.24, -2.44, -2.58], ["O", -3.38, 0.92, -0.76], ["Zr", -2.59, -2.48, -0.03], ["O", -0.78, -3.45, -0.75]]}}}, "notes": {"on all the methods": ["Charges from +1 to −1 were calculated, in a supercell of 96 atoms whose images lie 10.6 Å apart. There, at one mean-value k-point, away from Γ, VASP relaxed 60 defect structures with PBEsol, and then, with r²SCAN, the best at each charge that the defect held. A relaxation stops, often at its first step in the second functional, once it is predicted to gain under 4 meV more in the first or 8 meV in the second (16 after its first step), and that gain is counted. One that runs out of steps may have up to 50 meV left. The size correction (after Kumagai and Oba) uses a static permittivity of 22 to 28 by axis. Of the structures in PBEsol, 16 began from random distortions, at charges of +1 and −1, and nine of these came to no usable end. Where PBEsol left other forms near the best there, the lowest few were relaxed in r²SCAN too. Last, at +1, 16 in PBEsol began with two of the host's O atoms joined. That stage, with its finds carried to nearby charges, lowered the first supercell's own state by 0.67 eV at +1.", "The search didn't go past a charge of +1, at which two O are bonded to each other. Such a state can often take a further hole, so a higher charge may be stable.", "This La has no valence electron left to give once the defect's charge is −1, so at +1 the further holes are on the host's atoms.", "Only the nearest neighbours are listed, so longer bonds may be left out.", "Every value leaves out spin–orbit coupling, which in r²SCAN hardly changes the host's gap.", "The host was relaxed with its symmetry kept. On a coarser k-mesh that both codes took, VASP's gap with the supercell's PAW files differs from our DFT code's in HSE06 by +0.004 eV (+0.1%), and in DD-RSH-CAM by +0.013 eV (+0.2%).", "DD-RSH-CAM's share of exact exchange comes from the electronic permittivity in r²SCAN, and wasn't made self-consistent. Fitted to the screening in the random-phase approximation on r²SCAN's bands, its inverse range is 1.49 Å⁻¹.", "The search can still miss a lower structure. In 91 settled defects of a random sample, twelve further random starting structures at each charge that they held lowered the least energy at some Fermi level by over 0.1 eV in 11, in r²SCAN's first supercell. The median of those falls was 0.4 eV (17% of the gap), and the largest 1.9 eV. Counting unstable charges too, 27 of 424 states fell by over 0.1 eV. This record's values include no such further random structures.", "To scale any error here, 0.1 eV is 1.8% of this crystal's gap in HSE06. The tests and other runs of ours that the methods' notes cite mostly used earlier builds of the programs."], "on r²SCAN": ["Aligned by the mean electrostatic potential, HSE06's valence-band top lies 0.73 eV below r²SCAN's, and its conduction-band bottom 0.38 eV above r²SCAN's, whose gap is 4.39 eV with the supercell's settings. Unless it is said below, a deep level stays put while those edges move, so its depth changes by that edge's shift.", "With r²SCAN, VASP also relaxed the states that are stable or nearly so in a larger supercell, of 192 atoms whose images lie 14.4 Å apart, and corrected them likewise. That changed their energies by −0.01 eV at +1, −0.01 eV at 0 with the hole trapped and −0.04 eV at −1. The results include those changes, while the structures and the relaxation that follows a capture are the first cell's. Any other charge takes the change of the nearest one that was repeated without a trapped carrier. Counting from the valence-band top, the first cell alone gave (+1/0) at 0.86 eV; (0/−1) at 0.92 eV.", "At the level (0/−1) the hole is localised on a pair of O that were 2.41 Å apart. Its energy is taken from the orbital that it empties, in the distorted cell with that orbital filled, since r²SCAN would spread it out, and moves with the valence-band top from r²SCAN to HSE06.", "At a charge of −1, it has 7 O at 2.22 to 2.46 Å, where Zr had 7 O at 2.04 to 2.27 Å. At a charge of 0 the defect has the localised hole. It is shared by two O, which close from 2.41 to 2.12 Å and hold 46% and 30% of its orbital.", "At a charge of 0 the defect can capture an electron from the conduction-band bottom, which frees 4.62 eV. The atoms then move, by 2.3 amu^½ Å in mass-weighted distance, and give 1.24 eV to phonons, so the emission peaks at 3.38 eV. Of that relaxation, 0.27 eV is the correction for the cell's size, mostly for the ions' polarisation beyond it. The motion and its forces are only those within the cell. By the forces that set off that motion, the phonons' mean energy is 69 meV, and so the Huang–Rhys factor is 18. That makes the band 0.69 eV wide at half its height in the cold, and 0.74 eV at 300 K. The two states' parabolas cross 2.3 eV up, which is the classical barrier to capture without light. Any error in HSE06's gap passes into these energies. Stiff modes rule the phonons' mean energy, so the Huang–Rhys factor is a lower bound. The electron is taken from its band's edge, though by this method it first traps itself in this crystal, by perhaps 0.28 eV, which would lower the zero-phonon line by as much. In our tests of an earlier version of this method in GaN, emission peaks were 0.15 to 0.9 eV too low, or 4 to 26% of its gap.", "Where La has a partly filled d or f shell, its levels are less sure, since r²SCAN misplaces such a shell.", "By this method a hole also traps itself in the perfect crystal, by 0.52 eV, so no more than the rest of its depth binds it to the defect.", "O₂ is taken as no richer than at 1000 K and 1 bar, and all else is at 0 K. With the Fermi level less than 1.95 eV below the conduction-band bottom its energy is below zero, so it would form until it had pushed the Fermi level back.", "The charge 0 is stable by only 0.01 eV, which is within this method's error, so it may not be stable at all. HSE06 often makes so wide a gap too narrow, by a few tenths of an eV or, in the widest, by over 2 eV, so levels may lie further from one edge or both than is given, and one just inside the true gap may be missed. The edges' error also passes into the formation energies of charged states, and of those with a shallow or localised carrier.", "The chemical potentials rest on energies at 0 K in r²SCAN, by our DFT code, of the elements, the host and any competing phases, each relaxed within its symmetry and searched for lower magnetic states in small cells. Those phases were picked from lists of known and predicted crystals by earlier calculations and learned potentials' estimates, so one may have been missed. Unmeasured cells that seem to be only the host with a little of the guest weren't counted."], "on HSE06": ["Our DFT code then relaxed the perfect cell and three of the defect's structures in HSE06, on the same lattice. The perfect cell's atoms moved by up to 0.02 Å, which gained 0.05 eV, and the defect's structures were given the same moves beforehand. The valence-band top and the gap of 5.53 eV are HSE06's by our DFT code for the crystal's own cell, whose atoms were relaxed likewise, but on a k-mesh and with its symmetry kept. That widened the gap by 0.03 eV.", "At each structure's end our DFT code searched for a lower electronic state, with the net spin free. The atoms were held in that search, so it can miss a state that is lower only once they have moved. For the states that count it found none more than 0.03 eV lower.", "With r²SCAN, VASP also relaxed the states that are stable or nearly so in a larger supercell, of 192 atoms whose images lie 14.4 Å apart, and corrected them likewise. That changed their energies by −0.01 eV at +1, −0.01 eV at 0 and −0.04 eV at −1. HSE06 wasn't run in that cell, and its energies at those charges are given the same changes. Any other charge takes the change of the nearest one that was repeated without a trapped carrier. Where its own hole is spread and not trapped, that state takes the change of the one without it.", "As the Fermi level rises through the gap, the defect's charge goes from +1 to −1. (+1/−1) lies 0.98 eV above the valence-band top and 4.55 eV below the conduction-band bottom. It takes more than one electron at once (negative U), and there the charge 0 lies 0.28 eV higher.", "Counting from the valence-band top, the study from r²SCAN's energies, in HSE06's gap of 5.50 eV on r²SCAN's structure, has (+1/0) at 0.86 eV; (0/−1) at 0.88 eV. That study's energy at a charge of 0 isn't plain r²SCAN's, whose self-interaction tends to spread a carrier. The trapped hole's energy is taken from its orbital, as calculated in the same structure without that carrier.", "At a charge of −1, it has 7 O at 2.24 to 2.46 Å, where Zr had 7 O at 2.04 to 2.29 Å.", "The defect's own relaxation in HSE06 gained 0.05 eV at +1, 0.02 eV at 0 and 0.01 eV at −1. With self-interaction taken out, the study in r²SCAN traps a hole 0.88 eV from the valence-band top, at a charge of 0. Methods can differ by half an eV or more on such a carrier, even on one structure.", "The following capture's numbers are only for information, and aren't settled, since one of its two states isn't counted as stable. At a charge of 0 the defect can capture an electron from the conduction-band bottom, which frees 4.82 eV. The atoms then move, by 2.6 amu^½ Å in mass-weighted distance, and give 1.54 eV to phonons, so the emission peaks at 3.29 eV. Of that relaxation, 0.28 eV is the correction for the cell's size, mostly for the ions' polarisation beyond it. The motion and its forces are only those within the cell. By the forces that set off that motion, the phonons' mean energy is 72 meV, and so the Huang–Rhys factor is 21. That makes the band 0.78 eV wide at half its height in the cold, and 0.83 eV at 300 K. The two states' parabolas cross 1.8 eV up, which is the classical barrier to capture without light. Any error in HSE06's gap passes into these energies. This capture is at the level (0/−1), 0.70 eV above the valence-band top and 4.82 eV below the conduction-band bottom. That isn't among the levels above, since the state at a charge of 0 misses being stable by 0.28 eV where it comes nearest.", "Where La has a partly filled d or f shell, its levels are less sure, since its starting structures and spins come from semilocal functionals, and a hybrid too can misplace such a shell.", "HSE06 often makes so wide a gap too narrow, by a few tenths of an eV or, in the widest, by over 2 eV, so levels may lie further from one edge or both than is given, and one just inside the true gap may be missed."], "on DD-RSH-CAM": ["Our DFT code then relaxed the perfect cell and three of the defect's structures in DD-RSH-CAM, on the same lattice. The perfect cell's atoms moved by up to 0.06 Å, which gained 0.20 eV, and the defect's structures were given the same moves beforehand. The valence-band top and the gap of 6.48 eV are DD-RSH-CAM's by our DFT code for the crystal's own cell, whose atoms were relaxed likewise, but on a k-mesh and with its symmetry kept. That widened the gap by 0.08 eV. DD-RSH-CAM's share of exact exchange falls from 100% at short range to 20% at long range, which is the inverse of the crystal's electronic permittivity, and is half way between at 0.3 Å. Where a band edge is made of d levels whose shell isn't full, DD-RSH-CAM's gap can be far too wide: by 1 to 3 eV in the monoxides from MnO to NiO (Liu et al., 2020, J. Phys.: Condens. Matter 32, 015502). In our tests it is 0.7 eV too wide in TiO₂, whose shell is empty, and in LiCoO₂, whose cobalt has no moment, it is 6.5 eV where HSE06 gives 4.2.", "At each structure's end our DFT code searched for a lower electronic state, with the net spin free. The atoms were held in that search, so it can miss a state that is lower only once they have moved. For the states that count it found none more than 0.03 eV lower.", "With r²SCAN, VASP also relaxed the states that are stable or nearly so in a larger supercell, of 192 atoms whose images lie 14.4 Å apart, and corrected them likewise. That changed their energies by −0.01 eV at +1, −0.01 eV at 0 and −0.04 eV at −1. DD-RSH-CAM wasn't run in that cell, and its energies at those charges are given the same changes. Any other charge takes the change of the nearest one that was repeated without a trapped carrier. Where its own hole is spread and not trapped, that state takes the change of the one without it.", "As the Fermi level rises through the gap, the defect's charge goes from +1 to −1. (+1/−1) lies 1.64 eV above the valence-band top and 4.84 eV below the conduction-band bottom. It takes more than one electron at once (negative U), and there the charge 0 lies 0.25 eV higher.", "Counting from the valence-band top, the study from r²SCAN's energies, in HSE06's gap of 5.5 eV, has (+1/0) at 0.86 eV; (0/−1) at 0.88 eV. That puts (+1/0) 4.64 eV and (0/−1) 4.62 eV below HSE06's conduction-band bottom. That study's energy at a charge of 0 isn't plain r²SCAN's, whose self-interaction tends to spread a carrier. The trapped hole's energy is taken from its orbital, as calculated in the same structure without that carrier.", "At a charge of −1, it has 7 O at 2.23 to 2.47 Å, where Zr had 7 O at 2.03 to 2.33 Å.", "The defect's own relaxation in DD-RSH-CAM gained 0.11 eV at +1, 0.06 eV at 0 and 0.04 eV at −1. With self-interaction taken out, the study in r²SCAN traps a hole 0.88 eV from the valence-band top, at a charge of 0. Methods can differ by half an eV or more on such a carrier, even on one structure.", "The following capture's numbers are only for information, and aren't settled, since one of its two states isn't counted as stable. At a charge of 0 the defect can capture an electron from the conduction-band bottom, which frees 5.09 eV. The atoms then move, by 2.6 amu^½ Å in mass-weighted distance, and give 1.59 eV to phonons, so the emission peaks at 3.50 eV. Of that relaxation, 0.27 eV is the correction for the cell's size, mostly for the ions' polarisation beyond it. The motion and its forces are only those within the cell. By the forces that set off that motion, the phonons' mean energy is 72 meV, and so the Huang–Rhys factor is 22. That makes the band 0.80 eV wide at half its height in the cold, and 0.85 eV at 300 K. The two states' parabolas cross 1.9 eV up, which is the classical barrier to capture without light. Any error in DD-RSH-CAM's gap passes into these energies. This capture is at the level (0/−1), 1.39 eV above the valence-band top and 5.09 eV below the conduction-band bottom. That isn't among the levels above, since the state at a charge of 0 misses being stable by 0.25 eV where it comes nearest. In that state, with one unpaired electron and 87% of the atoms' spin on two O, it has 7 O at 2.30 to 2.45 Å, where Zr had 7 O at 2.03 to 2.33 Å.", "Where La has a partly filled d or f shell, its levels are less sure, since its starting structures and spins come from semilocal functionals, and a hybrid too can misplace such a shell."]}, "run_times": ["HSE06 single point, with a search for lower states, in our DFT code, 2 runs (96 atoms): 205 to 512 s each on 8 vCPUs (AMD EPYC).", "HSE06 relaxation, with a search for lower states, in our DFT code, 4 runs (96 atoms): 405 to 2,567 s each on 8 vCPUs (AMD EPYC, Intel Xeon).", "HSE06 band edges of the host in our DFT code (12 atoms): 16 s on 16 vCPUs (AMD EPYC).", "HSE06 relaxation of the host's own cell in our DFT code (12 atoms): 37 s on 8 vCPUs (AMD EPYC).", "HSE06 band edges of the host in our DFT code (12 atoms): 73 s on 8 vCPUs (Intel Xeon).", "DD-RSH-CAM single point, with a search for lower states, in our DFT code, 2 runs (96 atoms): 337 to 825 s each on 8 vCPUs (AMD EPYC).", "DD-RSH-CAM relaxation, with a search for lower states, in our DFT code, 4 runs (96 atoms): 855 to 1,952 s each on 8 vCPUs (AMD EPYC).", "DD-RSH-CAM band edges of the host in our DFT code (12 atoms): 26 s on 16 vCPUs (AMD EPYC).", "DD-RSH-CAM relaxation of the host's own cell in our DFT code (12 atoms): 79 s on 8 vCPUs (AMD EPYC).", "DD-RSH-CAM band edges of the host in our DFT code (12 atoms): 36 s on 8 vCPUs (AMD EPYC).", "HSE06 single point of a reference in our DFT code, 2 runs (2 to 4 atoms): 41 to 67 s each on 8 vCPUs (AMD EPYC).", "r²SCAN single point, with a search for lower states, in our DFT code, 4 runs (96 atoms): 56 to 148 s each on 8 vCPUs (AMD EPYC, Intel Xeon).", "r²SCAN single point of a reference in our DFT code, 2 runs (2 to 4 atoms): 5 to 8 s each on 8 vCPUs (AMD EPYC)."]}